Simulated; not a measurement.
{"material": "amorphous La₆₃Zr₁₆Hf₁₂Ti₉ oxide", "nominal_atomic_percent": {"Hf": 4.47, "La": 23.46, "O": 62.76, "Ti": 3.35, "Zr": 5.96}, "how_its_cells_were_made": "The learned potential PET-MAD-S 1.6 cooled 6 melts of about 102 atoms (starting temperature 3600 to 4100 K) at 80 to 90 K/ps, with its pressure corrected to DFT's, to 45% of their starting temperature, and then to 300 K in a few ps. VASP, in r²SCAN+rVV10 without spin, then relaxed each glass's atoms and volume at 0 K. Springs kept the hot anions from pairing. So fast a quench leaves more disorder than a real glass has, and the composition may really crystallise or unmix.", "cell": "Number 3 of 6. One cell's values scatter about the glass's.", "atoms_in_the_cell": {"Hf": 5, "La": 24, "O": 64, "Ti": 3, "Zr": 6}, "structure": {"method": "A learned potential's quench, last relaxed in r²SCAN+rVV10 by our DFT code.", "cubic_cell_side_angstrom": 11.638, "positions_angstrom": {"Hf": [[7.31, 6.2, 8.44], [3.71, 0.62, 2.87], [4.75, 10.89, 5.58], [10.42, 6.8, 8.07], [3.83, 9.92, 0.56]], "La": [[7.62, 8.8, 10.71], [7.37, 5.29, 5.0], [1.45, 0.63, 5.73], [2.04, 9.09, 7.87], [9.68, 3.45, 2.41], [1.45, 0.7, 0.08], [7.53, 1.47, 5.46], [5.47, 7.58, 2.68], [7.28, 10.52, 3.04], [4.48, 7.14, 10.29], [10.51, 10.44, 8.85], [2.11, 4.98, 8.62], [7.72, 4.96, 0.08], [11.21, 4.49, 11.09], [9.95, 7.63, 2.22], [7.34, 9.41, 7.08], [10.73, 3.98, 6.25], [6.05, 1.06, 0.27], [1.7, 9.05, 3.45], [4.58, 7.19, 6.49], [4.02, 3.25, 5.88], [4.38, 0.48, 8.63], [2.31, 6.12, 1.46], [8.5, 2.17, 9.17]], "O": [[8.96, 7.04, 9.45], [5.55, 0.51, 4.21], [6.66, 6.47, 10.55], [9.73, 5.56, 1.15], [0.22, 10.39, 6.86], [10.87, 0.65, 1.34], [0.55, 8.17, 1.48], [8.29, 10.42, 9.03], [10.73, 1.18, 9.1], [6.3, 11.6, 6.84], [10.97, 8.17, 4.24], [0.19, 6.33, 6.55], [4.99, 2.03, 2.08], [7.65, 8.3, 2.27], [9.01, 5.59, 7.19], [2.46, 10.9, 1.75], [2.48, 9.08, 10.81], [2.97, 5.36, 6.33], [2.99, 7.14, 8.48], [5.87, 9.35, 4.76], [5.76, 3.5, 0.02], [0.14, 10.86, 4.28], [9.76, 10.19, 2.39], [5.26, 6.13, 4.4], [5.16, 10.95, 1.84], [0.42, 4.04, 1.68], [7.37, 4.24, 9.28], [7.04, 4.47, 2.47], [11.56, 10.57, 11.05], [8.61, 1.25, 3.24], [3.43, 8.35, 1.89], [2.29, 1.79, 1.82], [5.45, 8.92, 11.59], [3.94, 2.96, 8.29], [11.27, 5.07, 8.81], [3.64, 0.83, 6.51], [1.04, 4.37, 4.81], [11.45, 2.03, 3.91], [9.21, 3.16, 11.27], [2.33, 8.0, 5.7], [4.0, 0.07, 11.06], [6.11, 1.76, 9.63], [4.74, 5.93, 1.16], [8.21, 11.14, 0.34], [1.67, 6.65, 3.55], [3.08, 10.87, 4.39], [5.35, 5.49, 8.21], [1.05, 6.41, 11.06], [6.97, 7.04, 6.54], [1.8, 0.26, 8.83], [6.32, 8.16, 8.74], [2.81, 1.94, 4.29], [9.91, 8.83, 0.03], [6.26, 3.38, 5.62], [9.06, 2.36, 6.95], [3.7, 4.88, 10.31], [8.95, 10.74, 5.04], [4.21, 9.77, 7.27], [9.44, 4.4, 4.35], [0.0, 8.27, 9.11], [0.97, 2.6, 7.2], [9.7, 8.62, 7.08], [3.24, 4.28, 2.76], [1.19, 2.81, 10.22]], "Ti": [[0.78, 1.76, 8.8], [9.95, 10.68, 0.63], [1.58, 6.17, 5.32]], "Zr": [[10.44, 0.36, 3.28], [1.54, 3.21, 3.15], [0.56, 8.42, 11.14], [5.26, 3.84, 9.53], [5.13, 4.07, 1.94], [10.54, 9.57, 5.49]]}}, "density": {"method": "The volume that VASP's r²SCAN+rVV10 gave after the learned potential's quench.", "known_error": "It was 4% from the measured density (root mean square) in 45 oxide glasses and dense films.", "g_per_cm3": 6.26}, "thermal_conductivity": {"method": "Calculated by the harmonic theory of Allen and Feldman, in r²SCAN+rVV10 without spin, by our plane-wave PAW DFT code. That relaxed the cell's atoms again at its volume, to 0.003 eV/Å, and found its force constants by perturbation theory, at 500 eV and Γ. They were interpolated to 4×4×4 wavevectors, with the long-ranged forces of the Born charges. A mode's diffusivity sums its couplings to the others by the heat flux, and we gave that sum's delta function a Gaussian's standard deviation of 0.89 meV, which is four spacings of the lower half of the modes. The modes have Bose–Einstein statistics, and the structure is frozen at every temperature. Anharmonicity, the long free paths of sound waves, any electrons' heat and a film's interfaces are left out.", "known_error": "It usually reads low, and it failed its check on films. For about 55 bulk oxide glasses at room temperature, it gave a median 0.8 of the measured value, and 0.65 to 1.1 for eight in ten. About a quarter of those were measured as diffusivities, which we multiplied by our own heat capacities. For 19 oxide and nitride films the median was 0.8 too, but that range was 0.5 to 1.6, and it predicted the changes between one laboratory's films no better than assuming none. In–Zn and In–Ga–Zn oxides read 0.45 to 0.75, and no oxide of Hf or Zr could be checked. Other temperatures are nearly unchecked, and the cold values can be much lower still, as Si₃N₄'s was at 100 K.", "at_300_k_w_per_m_k": 0.737, "along_x_y_and_z_at_300_k_w_per_m_k": [0.78, 0.69, 0.741], "by_temperature_w_per_m_k": {"100 K": 0.409, "150 K": 0.542, "200 K": 0.633, "250 K": 0.695, "300 K": 0.737, "400 K": 0.787, "500 K": 0.814, "600 K": 0.83}}, "dielectric_response": {"method": "Perturbation theory in r²SCAN+rVV10 by our DFT code, on a shifted 2×2×2 mesh, with the ions' part from the harmonic modes at Γ. One soft mode can dominate that part in a cell.", "known_error": "These weren't themselves checked against measurements. In 356 oxide cells both constants were a median 2% above those of a method in VASP, whose static constant erred by about 25% against measured oxides. That one was 1.6 to 1.8 times too high for five of nine films with much La or Zr, and only 0.4 to 0.6 of the four highest measured constants, those of Nb₂O₅, SrTa₂O₆, LaLuO₃ and a bismuth borate.", "electronic_dielectric_constant": 4.27, "static_dielectric_constant": 24.0, "mean_born_charges_e": {"Hf": 4.89, "La": 4.14, "O": -2.58, "Ti": 4.13, "Zr": 4.81}}, "run_times": ["r²SCAN+rVV10 relaxation, perturbation theory with a field and Allen–Feldman sums in our DFT code (102 atoms): 779 s on 16 vCPUs (AMD EPYC)."]}